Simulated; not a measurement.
{"formula": "CuSCN", "space_group": "P6_3mc", "property": "electric field gradients and quadrupole couplings", "method": {"name": "r²SCAN", "program": "dft", "known_error": "In our tests on 74 crystals, 83 quadrupole couplings of various elements lay typically 10% from the measured ones, and within 25% four times in five, though small ones can be far off."}, "notes": ["The gradients are for atoms at rest. Vzz is the tensor's principal value of largest size. A coupling is the size of eQVzz/h, for the isotope's tabulated quadrupole moment Q (Stone, IAEA, INDC(NDS)-0833, 2021).", "The remaining notes are on the crystal's structure and ground state.", "r²SCAN puts Cu's and Ag's filled d levels too high, so such a compound's gap is typically 0.6 to 1.1 eV too narrow, and can close."], "structure": {"cell": {"a": 3.789, "c": 10.915}, "sites": [["Cu", "2b", "1/3", "2/3", 0], ["C", "2b", "1/3", "2/3", 0.2793], ["N", "2b", "1/3", "2/3", 0.1726], ["S", "2b", "1/3", "2/3", 0.4315]], "relaxed_in": "r²SCAN", "starting_structure": "a calculated one from the Materials Project"}, "values": {"sites": {"Cu": {"Vzz_1e21_V_per_m2": -2.88, "asymmetry": 0.0, "Vzz_axis": "along c (towards a neighbouring N)", "isotope": "63Cu", "quadrupole_coupling_size_MHz": 15.3, "highest_NQR_line_MHz": 7.65}, "C": {"Vzz_1e21_V_per_m2": -2.53, "asymmetry": 0.0}, "N": {"Vzz_1e21_V_per_m2": -3.56, "asymmetry": 0.0, "isotope": "14N", "quadrupole_coupling_size_MHz": 1.76, "highest_NQR_line_MHz": 1.32}, "S": {"Vzz_1e21_V_per_m2": 21.4, "asymmetry": 0.0, "isotope": "33S", "quadrupole_coupling_size_MHz": 35.9, "highest_NQR_line_MHz": 18.0}}}, "ground_state": {"method": "r²SCAN", "program": "dft", "energy_above_hull_meV_per_atom": 286, "magnetic_order": "none"}, "notes_on_the_results": {"notes": ["By Löwdin's projections, Cu's d orbitals hold 9.76 electrons, and dxy + dx²−y² − (dxz + dyz)/2 − dz² is +0.07, with z along the axis of Vzz. These counts move charge from anions to cations, so they compare only between sites with like neighbours, and to about 0.03 electron. A positive imbalance makes Vzz more positive, but uneven p orbitals, which aren't counted, often outweigh it."]}, "run_times": {"this_property": ["r²SCAN single point with electric field gradients (8 atoms, 400 k-points): 11 s on 4 vCPUs (AMD EPYC).", "r²SCAN single point (8 atoms, 400 k-points): 10 s on 4 vCPUs (AMD EPYC).", "Together these used 84 vCPU-seconds."]}}